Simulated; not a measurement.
{"material": "Hf0.5Zr0.5O2 with Ca on 9.38% of the cation sites and compensating vacancies on 4.69% of the O sites, stress-free", "series": ["Hf0.5Zr0.5O2 with 3 X on cation sites and 3 anion vacancies, in a cell of 32 formula units, stress-free: the element X changes", "Hf0.5Zr0.5O2 with n Ca on cation sites and n anion vacancies, in a cell of 32 formula units, stress-free: the number n changes", "Fluorite oxides with 3 Ca on cation sites and 3 anion vacancies, in a cell of 32 formula units, stress-free: the host changes"], "method": "Plane-wave PAW DFT in our DFT code, with static nuclei, in a neutral periodic cell of 32 formula units, Zr15Hf14Ca3O61. Structures were searched with the learned potential PET-MAD, which also proposed the steps, and relaxed on r²SCAN+rVV10's forces at the k-point (¼, ¼, ¼). Values in r²SCAN, PBEsol and LDA are each relaxed again in that functional, on its own lattice, and HSE06's are single points on the r²SCAN+rVV10 structures. Energies, gaps and charges are taken on four k-points that include Γ, after a search for lower electronic states, which also tries spin in the main method, and in the others if the gap is narrow. A gap is between the last filled and the first empty level there, a defect's included. The smooth cutoff is centred at 570 eV, or 510 eV in HSE06. The cell's edges are free and its angles held. The polar phase's long axis is a, its polar and spacer layers alternate along b, and its polar axis is c. Space groups are those of the pure oxides. The starting state was tested for a plateau by relaxing its atoms further, towards 0.001 eV/Å, and then its cell if they moved, and any fall of over 0.5 meV per formula unit was kept. The reversed states and any minimum on a route weren't tested so. The cations are in one fixed quasi-random arrangement. Coordinations are Hoppe's effective ones, with their weighted bond lengths. The dopants' and vacancies' sites aren't searched again in the reversed state, so it can differ in energy. Uniform reversal is a climbing elastic band on which the rows of anions along c are held in step, as is the ions' net shift along a and b. The atoms are otherwise free. A barrier is its top over the starting state. That top wasn't tested for a second unstable direction, so a lower way may lie beside it. The polarisation is half the charge that a reversal moves along c, by Berry phases. Those phases, and the images' and the reversed state's energies, are at (¼, ¼, ¼). The steepest slope is the field along c at which the band's own path would run downhill throughout. Nothing is relaxed in a field, so it only estimates the intrinsic coercive field. Real films switch by nuclei and moving walls, at lower fields. The free path holds no atoms, and its barrier depends on the cell's size. It was searched with PET-MAD, on which its way between the saddles rests. The other methods have only the saddle that is highest in the main one.", "known_errors": ["The checks against measurements give mean differences, for r²SCAN+rVV10 unless another method is named. Our marks were set beforehand. A value's is in brackets, and changes between compositions or stresses have to be within 50% of their size, with 80% going the right way.", "The polarisation by the tetragonal route, against spontaneous ones inferred from Y-doped HfO2 films: 12% off on 3 values (mark 20%). This met our marks.", "That polarisation, against √3 times the remanent one of (111) HfO2 films with Ce, Y or Zr: 2.1 times as large on 5 values (mark 20%); the changes are 46% off; 2 of 2 go the right way. This missed our marks. A remanent value counts only the part of a film that is polar and switches.", "The steepest slope of a uniform reversal's energy against its polarisation, on the route where it's least, against the coercive fields along c of (111) HfO2 films with Ce, Y or Zr: 7.7 times as large on 5 values (mark 50%). This missed our marks. Films switch by nuclei and moving walls.", "Barriers have no measured values. Other dopants weren't checked, nor the effects of vacancies or strain.", "VASP's r²SCAN+rVV10 differs by 4% on 22 barriers (of 74 meV per formula unit on average).", "In undoped crystals, on 24 barriers (of 106 meV per formula unit on average), the differences from the RPA are 5% for r²SCAN+rVV10, 7% for r²SCAN, 5% for PBEsol, 9% for LDA and 12% for HSE06.", "The free path is searched twice, the second time harder, and the lower sound one is kept. ", "Our DFT code warns that the Berry phases' mesh is coarse, but 2×2×4 k-points changed 15 polarisations by 0.3% at most.", "Another quasi-random arrangement of the dopants changed 48 uniform barriers by 11% on average, and 37 meV per formula unit at most."], "doubts": ["Some of these results are doubtful; see the notes after them."], "starting_state": {"r²SCAN+rVV10": {"a_b_c_A": [5.242, 5.067, 5.134], "volume_per_cation_site_A3": 34.09, "by_element": {"Ca": {"coordination": 6.5, "bond_A": 2.327, "bader_charge_e": 1.58}, "Hf": {"coordination": 6.4, "bond_A": 2.115, "bader_charge_e": 2.72}, "Zr": {"coordination": 6.3, "bond_A": 2.135, "bader_charge_e": 2.68}, "O": {"coordination": 3.3, "bond_A": 2.134, "bader_charge_e": -1.36}}, "mean_anion_shifts_from_fluorite_A": {"tetragonal_along_a": 0.297, "polar_along_c": 0.215, "antipolar_along_c": 0.213}}, "gap_eV": {"r²SCAN+rVV10": 4.1, "HSE06": 5.22}}, "uniform_reversal": {"by the tetragonal structure": {"motion": "The threefold oxygens go back through their fluorite sites, and the same layers end polar.", "no_band_to_a_reversed_state": "In r²SCAN+rVV10 the reversed state relaxed to a structure nearer to the cubic phase. It ended 0.42 Å rms from the pure cubic phase, with 13 atoms over 0.7 Å from its sites, and 17% of the way to the monoclinic phase."}, "with the layers changing roles": {"motion": "The spacer layers turn polar as the polar ones turn into spacers. Halfway is the Pbcn structure, or the tetragonal one where the antipolar shift vanishes.", "barrier_meV_per_formula_unit": {"r²SCAN+rVV10": 7.5, "PBEsol": 8.9, "HSE06": 9.3}, "polarisation_uC_per_cm2": {"r²SCAN+rVV10": 36.5, "r²SCAN": 36.2, "PBEsol": 37.2}, "steepest_slope_as_a_field_there_and_back_MV_per_cm": {"PBEsol": [4.1, 4.1]}, "reversed_state's_energy_meV_per_formula_unit": {"r²SCAN+rVV10": -4.2, "r²SCAN": -3.3, "PBEsol": -2.8}, "no_field": "In r²SCAN+rVV10 and r²SCAN the band takes another way, or is too irregular for one.", "antipolar_shift_near_halfway_A": {"r²SCAN+rVV10": 0.03, "r²SCAN": 0.03, "PBEsol": 0.02}, "r²SCAN+rVV10": {"anions'_mean_travel_against_the_cations_A": 0.399, "effective_charge_of_an_anion_over_that_travel_e": -2.04, "images": {"charge_switched_uC_per_cm2": [0.0, 5.7, 14.8, 19.1, 26.3, 33.7, 36.1, 31.1, 32.2, 30.9, 37.3, 45.6, 55.7, 65.3, 73.0], "energy_meV_per_formula_unit": [0.0, 3.0, 7.4, 6.9, 7.0, 3.9, 3.8, 4.9, 5.8, 5.1, 4.2, 3.4, 6.3, 0.8, -4.2], "largest_force_left_eV_per_A": 0.06}}, "top": {"r²SCAN+rVV10": {"a_b_c_A": [5.189, 5.093, 5.123], "volume_per_cation_site_A3": 33.84, "by_element": {"Ca": {"coordination": 6.6, "bond_A": 2.321, "bader_charge_e": 1.58}, "Hf": {"coordination": 6.4, "bond_A": 2.121, "bader_charge_e": 2.72}, "Zr": {"coordination": 6.2, "bond_A": 2.137, "bader_charge_e": 2.68}, "O": {"coordination": 3.3, "bond_A": 2.141, "bader_charge_e": -1.36}}, "mean_anion_shifts_from_fluorite_A": {"tetragonal_along_a": 0.238, "polar_along_c": 0.122, "antipolar_along_c": 0.103}}, "gap_eV": {"r²SCAN+rVV10": 4.34, "HSE06": 5.46}}}, "across the cation planes": {"motion": "The threefold oxygens go on through a plane of cations, by the Pbcm structure. That moves charge the opposite way to the other two routes.", "barrier_meV_per_formula_unit": {"r²SCAN+rVV10": 129.1, "r²SCAN": 133.9, "PBEsol": 125.4, "HSE06": 144.6}, "polarisation_uC_per_cm2": {"r²SCAN+rVV10": 73.2, "r²SCAN": 72.2, "PBEsol": 72.7}, "steepest_slope_as_a_field_there_and_back_MV_per_cm": {"r²SCAN+rVV10": [21.9, 18.5], "r²SCAN": [23.8, 19.2], "PBEsol": [22.5, 18.8]}, "reversed_state's_energy_meV_per_formula_unit": {"r²SCAN+rVV10": -10.4, "r²SCAN": -8.1, "PBEsol": -10.4}, "r²SCAN+rVV10": {"anions'_mean_travel_against_the_cations_A": 0.828, "effective_charge_of_an_anion_over_that_travel_e": -1.97, "images": {"charge_switched_uC_per_cm2": [0.0, 7.5, 16.7, 27.1, 38.4, 51.6, 66.6, 76.6, 88.5, 100.5, 111.9, 122.5, 132.0, 139.7, 146.4], "energy_meV_per_formula_unit": [0.0, 6.4, 44.6, 80.9, 108.4, 123.2, 129.1, 128.0, 119.0, 102.7, 77.0, 37.9, 6.6, -6.5, -10.4], "largest_force_left_eV_per_A": 0.04}}, "top": {"r²SCAN+rVV10": {"a_b_c_A": [5.291, 4.998, 5.109], "volume_per_cation_site_A3": 33.78, "by_element": {"Ca": {"coordination": 5.8, "bond_A": 2.353, "bader_charge_e": 1.6}, "Hf": {"coordination": 6.2, "bond_A": 2.108, "bader_charge_e": 2.71}, "Zr": {"coordination": 6.1, "bond_A": 2.125, "bader_charge_e": 2.66}, "O": {"coordination": 3.1, "bond_A": 2.117, "bader_charge_e": -1.35}}, "mean_anion_shifts_from_fluorite_A": {"tetragonal_along_a": 0.3, "polar_along_c": 0.583, "antipolar_along_c": 0.589}}, "gap_eV": {"r²SCAN+rVV10": 3.76, "HSE06": 4.8}}}}, "easiest_uniform_route": {"r²SCAN+rVV10": "with the layers changing roles", "PBEsol": "with the layers changing roles", "HSE06": "with the layers changing roles"}, "lowest_free_path_found": {"search": "PET-MAD relaxed 8 paths, towards 2 reversed states. The one that was kept, by its r²SCAN+rVV10 top, began as the route with the layers changing roles, taken as a moving front. It has 2 high summits in PET-MAD, of which r²SCAN+rVV10 refined 1.", "barrier_meV_per_formula_unit": {"r²SCAN+rVV10": 0.1, "r²SCAN": 0.2, "PBEsol": 0.5, "HSE06": 0.1}, "PET-MAD": {"deepest_well_on_the_way_under_both_polar_states_meV_per_formula_unit": 9}, "r²SCAN+rVV10": {"barrier_eV_per_cell": 0.0, "barrier_over_the_lowest_uniform_one": 0.01, "rows_of_oxygen_at_the_top": {"under a fifth of the way": 15, "on their way": 1, "over four fifths of the way": 0}}, "top": {"r²SCAN+rVV10": {"a_b_c_A": [5.232, 5.075, 5.134], "volume_per_cation_site_A3": 34.08, "by_element": {"Ca": {"coordination": 6.5, "bond_A": 2.329, "bader_charge_e": 1.58}, "Hf": {"coordination": 6.4, "bond_A": 2.114, "bader_charge_e": 2.72}, "Zr": {"coordination": 6.3, "bond_A": 2.135, "bader_charge_e": 2.68}, "O": {"coordination": 3.3, "bond_A": 2.135, "bader_charge_e": -1.36}}, "mean_anion_shifts_from_fluorite_A": {"tetragonal_along_a": 0.289, "polar_along_c": 0.197, "antipolar_along_c": 0.194}}, "gap_eV": {"r²SCAN+rVV10": 4.14, "HSE06": 5.26}}}, "changes": {"from": "Hf0.5Zr0.5O2, stress-free", "the barrier to uniform reversal with the layers changing roles, in meV per formula unit": "Not compared, as the two cases' bands pass by different structures halfway.", "the barrier to uniform reversal across the cation planes, in meV per formula unit": {"r²SCAN+rVV10": -19.1, "r²SCAN": -27.9, "PBEsol": -27.0, "HSE06": -36.9, "methods_agree_on_the_sign": "yes among these, but the polar phase isn't kept in LDA"}, "the barrier on the lowest free path found, in meV per formula unit": {"r²SCAN+rVV10": -56.7, "r²SCAN": -61.2, "PBEsol": -55.8, "methods_agree_on_the_sign": "yes among these, but the polar phase isn't kept in LDA", "note": "The two paths lead to different reversed states, by different routes, which the methods can rank differently."}, "the polarisation that reverses across the cation planes, in μC/cm²": {"r²SCAN+rVV10": 5.9, "r²SCAN": 3.7, "PBEsol": 5.7, "methods_agree_on_the_sign": "yes among these, but the polar phase isn't kept in LDA"}}, "r²SCAN+rVV10_structure_at_the_top_with_the_layers_changing_roles": {"cell_A": [[10.378, 0.0, 0.0], [0.0, 10.186, 0.0], [0.0, 0.0, 10.245]], "fractional_positions": {"Ca": "0.0023 0.0003 0.0154; 0.2423 0.5132 0.2495; 0.5081 0.5236 0.5220", "Hf": "0.0138 0.0032 0.5006; 0.9815 0.2416 0.7529; 0.0196 0.5028 0.4995; 0.9906 0.7421 0.2474; 0.2382 0.2447 0.5167; 0.2513 0.7460 0.4968; 0.5046 0.2396 0.2432; 0.4854 0.2463 0.7515; 0.5051 0.4989 0.0091; 0.4889 0.7424 0.2565; 0.7360 0.0157 0.7450; 0.7595 0.2500 0.0090; 0.7641 0.2463 0.4955; 0.7410 0.7407 0.0194", "Zr": "0.9956 0.2463 0.2495; 0.0029 0.5049 0.0094; 0.0097 0.7348 0.7418; 0.2451 0.0006 0.2537; 0.2274 0.0120 0.7756; 0.2563 0.2538 0.0192; 0.2433 0.4906 0.7677; 0.2571 0.7420 0.0010; 0.5046 0.0026 0.0026; 0.5141 0.0196 0.4970; 0.5169 0.7572 0.7661; 0.7491 0.0038 0.2510; 0.7379 0.5016 0.2622; 0.7445 0.4998 0.7612; 0.7660 0.7435 0.5020", "O": "0.1466 0.1367 0.1354; 0.1108 0.1399 0.3822; 0.1280 0.1256 0.6308; 0.1080 0.1351 0.8707; 0.0905 0.3850 0.1424; 0.1715 0.3956 0.4168; 0.0869 0.3791 0.6547; 0.1593 0.3851 0.9065; 0.1235 0.6482 0.1155; 0.1078 0.6504 0.3842; 0.1529 0.6188 0.6255; 0.1073 0.6156 0.8700; 0.0975 0.8928 0.1820; 0.1783 0.9133 0.4193; 0.1191 0.8745 0.6426; 0.1350 0.8682 0.8918; 0.3988 0.1056 0.1420; 0.3774 0.1760 0.3941; 0.3786 0.0976 0.6413; 0.3525 0.1236 0.8941; 0.3574 0.3532 0.1582; 0.3445 0.3643 0.6408; 0.4071 0.3661 0.8978; 0.3939 0.6239 0.1264; 0.3673 0.6357 0.3853; 0.3861 0.7073 0.6379; 0.3591 0.6159 0.8824; 0.3431 0.8618 0.1424; 0.4131 0.8882 0.3933; 0.3960 0.8767 0.8828; 0.6400 0.1317 0.1269; 0.6219 0.1347 0.3725; 0.6339 0.1542 0.6269; 0.6001 0.1368 0.8796; 0.5956 0.3868 0.1521; 0.6465 0.3824 0.4012; 0.5843 0.4058 0.6903; 0.6692 0.4025 0.9229; 0.6337 0.6271 0.1381; 0.6250 0.6545 0.3788; 0.6557 0.6504 0.6452; 0.6065 0.6349 0.8948; 0.5970 0.8807 0.1429; 0.6762 0.9028 0.4114; 0.5821 0.9104 0.6526; 0.6683 0.8876 0.8936; 0.8822 0.1287 0.1399; 0.8665 0.1092 0.3850; 0.8844 0.1134 0.6287; 0.8477 0.1215 0.8785; 0.8432 0.3680 0.1529; 0.9135 0.3573 0.4067; 0.8289 0.3542 0.6542; 0.9065 0.3723 0.8942; 0.8783 0.6167 0.1337; 0.8662 0.6084 0.3849; 0.9025 0.6093 0.6313; 0.8633 0.6603 0.8846; 0.8487 0.8649 0.1374; 0.9220 0.8535 0.4068; 0.8527 0.8645 0.6761"}}, "notes_on_the_results": {"doubts": ["Of two searches for the stress-free polar phase, before any neutral vacancy was added, the less distorted cell was kept, which lay 24% of the way to another phase or variant. The other, at 41%, was 36 meV per formula unit lower in r²SCAN+rVV10.", "In LDA, the polar phase relaxed to a structure nearer to the tetragonal phase. It ended 0.32 Å rms from the pure tetragonal phase, with 4 atoms over 0.7 Å from its sites, and 20% of the way to the antipolar phase.", "On the route with the layers changing roles, in r²SCAN+rVV10, r²SCAN and PBEsol, an atom ends on another site than its own, as when it fills a vacancy. That hop is part of the route's energies and of the charge that it moves.", "In r²SCAN the band with the layers changing roles settled on another way than in r²SCAN+rVV10, so its top (12.7 meV per formula unit) isn't counted as this route's barrier."]}, "run_times": ["tighter r²SCAN+rVV10 relaxations of the phases in our DFT code, 12 runs (93 atoms): 82 to 203 s each on 8 vCPUs (Intel Xeon).", "one route's r²SCAN+rVV10 relaxations and elastic bands in our DFT code, with starts and steps from PET-MAD, 3 runs (93 atoms): 662 to 2,114 s each on 4 vCPUs (AMD EPYC).", "a search for paths with PET-MAD, and its r²SCAN+rVV10 saddles in our DFT code (93 atoms): 1,031 s on 8 vCPUs (AMD EPYC).", "a search for paths with PET-MAD, and its r²SCAN+rVV10 saddles in our DFT code (93 atoms): 1,492 s on 16 vCPUs (AMD EPYC).", "r²SCAN+rVV10 single points in our DFT code, with a search for lower electronic states and Bader charges (93 atoms): 685 s on 16 vCPUs (AMD EPYC).", "the phases, bands and saddle relaxed again in r²SCAN, in our DFT code, with steps from PET-MAD (93 atoms): 2,404 s on 8 vCPUs (AMD EPYC).", "tighter r²SCAN relaxations of the phases in our DFT code (93 atoms): 346 s on 8 vCPUs (Intel Xeon).", "r²SCAN single points in our DFT code, with a search for lower electronic states (93 atoms): 291 s on 16 vCPUs (AMD EPYC).", "the phases, bands and saddle relaxed again in PBEsol, in our DFT code, with steps from PET-MAD (93 atoms): 1,377 s on 8 vCPUs (AMD EPYC).", "tighter PBEsol relaxations of the phases in our DFT code (93 atoms): 250 s on 8 vCPUs (Intel Xeon).", "PBEsol single points in our DFT code, with a search for lower electronic states (93 atoms): 82 s on 16 vCPUs (AMD EPYC).", "the phases, bands and saddle relaxed again in LDA, in our DFT code, with steps from PET-MAD (93 atoms): 245 s on 8 vCPUs (AMD EPYC).", "tighter LDA relaxations of the phases in our DFT code (93 atoms): 180 s on 8 vCPUs (Intel Xeon).", "LDA single points in our DFT code, with a search for lower electronic states (93 atoms): 37 s on 16 vCPUs (AMD EPYC).", "HSE06 single points in our DFT code, with a search for lower electronic states (93 atoms): 67 s on one H200.", "r²SCAN+rVV10 single points in our DFT code, with a search for lower electronic states and Berry phases (93 atoms): 1,095 s on 8 vCPUs (AMD EPYC).", "r²SCAN single points in our DFT code, with a search for lower electronic states and Berry phases (93 atoms): 925 s on 16 vCPUs (AMD EPYC).", "PBEsol single points in our DFT code, with a search for lower electronic states and Berry phases (93 atoms): 290 s on 16 vCPUs (AMD EPYC).", "r²SCAN+rVV10 single points in our DFT code, with a search for lower electronic states, 2 runs (93 atoms): 148 to 163 s each on 8 vCPUs (AMD EPYC)."]}